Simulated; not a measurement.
{"series": "Knocking atoms off a rearranged form of amorphous Al₂O₃ with OH, then modified (OH replaced by Br: 1 in the cell, or 0.9 per nm²), along the normal", "what_changes": "the kicked atoms", "about": "These values are gathered from the members' own records, and the series may have further members that aren't given here. A pair of members is compared in the methods that have both. The methods disagree on it if two put it in opposite orders, each by more than any stated margin, and it's otherwise too close to tell if one is within that margin. Signs are counted likewise. A percentage is null where the mean size is within the margin. Agreement between methods doesn't show that they're right.", "quantities": [{"quantity": "the least kick that takes it off, in eV", "methods_and_checks": ["Molecular dynamics in r²SCAN in VASP, on few k-points, with each threshold found to within 3%. Where surfaces are compared, each has one site, chosen for its few bonds to the host, and beside a foreign atom if any is. It needn't be the easiest site. A group's atoms all get the same velocity, and the threshold for a recoil of just one of them could be quite different. A sample was searched again in other functionals. Three thresholds in r²SCAN were checked against electron-beam damage. A threshold's largest part is the energy to free an atom, which was checked by 24 elements' cohesive energies, without zero-point or spin–orbit terms. In r²SCAN those are a mean of 0.36 eV (6%) off, and the differences between elements 0.51 eV (25%), of which 94% have the right sign. The three thresholds meet the marks that were set beforehand, and those differences miss theirs, of 20%. Neither check has a surface of this sort, so it's unchecked."], "members": [{"member": "AlBr from atom 84, with 3 bonds to O", "note": "Al leaves. A weaker kick tears the group apart, so this doesn't show how strongly its leading atom is held. Its own record lists doubts.", "r²SCAN": 55.5}, {"member": "Br from atom 109, with 1 bond to Al", "note": "Its own record lists doubts.", "r²SCAN": 6.96}]}, {"quantity": "the frozen removal energy, in eV", "methods_and_checks": ["In VASP, on few k-points. The energy to take the kicked atoms far away with every atom frozen, theirs and the slab's, as single points on the r²SCAN structure. The slab and the free atoms are each neutral, and each the lowest that a few starting spins led to. The other methods start from r²SCAN's electronic states, and only rVV10 has long-range dispersion. Nothing relaxes, so it's more than a desorption energy. It can't be measured."], "members": [{"member": "AlBr from atom 84, with 3 bonds to O", "note": "Its own record lists doubts.", "r²SCAN": 11.55, "r²SCAN+rVV10": 11.84, "PBEsol": 11.14, "RPBE": 9.7, "HSE06": 11.5}, {"member": "Br from atom 109, with 1 bond to Al", "note": "Its own record lists doubts.", "r²SCAN": 5.05, "r²SCAN+rVV10": 5.17, "PBEsol": 5.09, "RPBE": 4.53, "HSE06": 4.92}], "agreement": {"margin": 0.1, "all methods": {"on_each_member's_sign": {"agree": 2, "disagree": 0}, "on_each_pair's_order": {"agree": 1, "disagree": 0}}, "r²SCAN+rVV10 against r²SCAN": {"on_each_member's_sign": {"agree": 2, "disagree": 0}, "on_each_pair's_order": {"agree": 1, "disagree": 0}, "mean_difference": 0.205, "mean_absolute_difference_as_percent_of_the_mean_size": 2.5, "mean_absolute_difference_in_changes_between_members_as_percent_of_their_mean_size": 2.6}, "PBEsol against r²SCAN": {"on_each_member's_sign": {"agree": 2, "disagree": 0}, "on_each_pair's_order": {"agree": 1, "disagree": 0}, "mean_difference": -0.185, "mean_absolute_difference_as_percent_of_the_mean_size": 2.7, "mean_absolute_difference_in_changes_between_members_as_percent_of_their_mean_size": 6.9}, "RPBE against r²SCAN": {"on_each_member's_sign": {"agree": 2, "disagree": 0}, "on_each_pair's_order": {"agree": 1, "disagree": 0}, "mean_difference": -1.19, "mean_absolute_difference_as_percent_of_the_mean_size": 14.3, "mean_absolute_difference_in_changes_between_members_as_percent_of_their_mean_size": 20.5}, "HSE06 against r²SCAN": {"on_each_member's_sign": {"agree": 2, "disagree": 0}, "on_each_pair's_order": {"agree": 1, "disagree": 0}, "mean_difference": -0.09, "mean_absolute_difference_as_percent_of_the_mean_size": 1.1, "mean_absolute_difference_in_changes_between_members_as_percent_of_their_mean_size": 1.2}}}]}